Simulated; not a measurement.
{"formula": "CeNp3O8", "space_group": "Cmmm", "property": "Bader charges", "method": {"name": "r²SCAN+U (U = 1 eV on Ce and 1 eV on Np), with Bader's analysis of the density", "program": "our DFT code", "known_error": "In our tests on over 100 crystals, our DFT code's and VASP's mean charges of an element differed by 0.01 e in the median, and by about 0.3 e at most, in perchlorates, where our DFT code's match a calculation with all the electrons."}, "notes": ["A Bader charge is not an oxidation state: in a salt it's usually smaller, and in an alloy it also counts how the atoms share the space.", "Our own script averages the atoms' charges, and gives any maximum of the density on a bond between two like atoms of a non-metal or metalloid to those atoms.", "The values leave out spin–orbit coupling.", "The remaining notes are on the crystal's structure and ground state.", "The ground state's moments on neptunium are the spins alone, without the orbital moments that spin–orbit coupling brings. The real moments on neptunium, and their order, may be quite different, or they may vanish.", "In our tests on UO₂, CeO₂ and CeF₃, the gap in r²SCAN+U was about 1 to 3 eV too narrow (against the measured gaps in Chen and Kaltsoyannis, J. Phys. Chem. C 126, 11426, 2022; Lukens et al., Chemical Science, 2023; and Itoh et al., Journal of Luminescence, 2009).", "With spin–orbit coupling a gap in r²SCAN+U is usually too narrow, so it needn't be nearer the real one than the gap without.", "r²SCAN+U can choose the wrong magnetic order, or give one to a crystal that really has none."], "values": {"mean_charges_e": {"Ce": 2.42, "Np": 2.57, "O": -1.27}, "mean_basin_volumes_Å3": {"Ce": 15.0, "Np": 15.5, "O": 12.4}}, "structure": {"cell": {"a": 7.687, "b": 10.875, "c": 3.848}, "sites": [["Ce", "2a", 0, 0, 0], ["Np", "2b", 0.5, 0, 0], ["Np", "4f", 0.25, 0.25, 0.5], ["O", "4j", 0, 0.126, 0.5], ["O", "4j", 0, 0.3752, 0.5], ["O", "8p", 0.2488, 0.3746, 0]], "relaxed_in": "r²SCAN+U (U = 1 eV on Ce and 1 eV on Np)", "starting_structure": "a calculated one, made by putting other elements into a structure from the Materials Project or the Crystallography Open Database and relaxing it with the learned potential PET-OMat"}, "ground_state": {"method": "r²SCAN+U", "program": "our DFT code", "energy_above_hull_meV_per_atom": 0, "magnetic_order": "ferromagnetic"}, "run_times": {"this_property": ["Our DFT code, r²SCAN+U single point with Bader charges (12 atoms, 256 k-points, spin-polarised): 2.4 min on 4 vCPUs (Intel Xeon)."]}}